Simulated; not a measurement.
{"formula": "TiWN2", "space_group": "P4/mmm", "property": "band gap", "method": {"name": "HSE06, without phonons or spin–orbit coupling, but for the values that name the coupling", "program": "dft", "known_error": "In our tests HSE06 closed several narrow gaps, of up to 0.3 eV, and an optical one of 0.75 eV. A zero can also be false where the real crystal has a lower symmetry."}, "notes": ["The calculation keeps the crystal's symmetry, so it could miss a gap that needs orbitals or charges to order, or atoms to pair."], "structure": {"cell": {"a": 3.027, "c": 4.275}, "sites": [["Ti", "1a", 0, 0, 0], ["W", "1d", 0.5, 0.5, 0.5], ["N", "1b", 0, 0, 0.5], ["N", "1c", 0.5, 0.5, 0]], "relaxed_in": "r²SCAN", "starting_structure": "an ordered model of a disordered alloy, made by putting other elements into a structure from the Materials Project or the Crystallography Open Database and relaxing it with the learned potential PET-OMat"}, "values": {"band_gap_eV": 0.0, "band_gap_with_spin_orbit_eV": 0.0}, "ground_state": {"method": "r²SCAN", "program": "dft", "energy_above_hull_meV_per_atom": 317, "band_gap_eV": 0.0, "band_gap_with_spin_orbit_eV": 0.0, "magnetic_order": "none"}, "notes_on_the_results": {"notes": ["When HSE06 is made self-consistent with spin–orbit coupling, there is still no gap."]}, "run_times": {"this_property": ["HSE06 single point with band energies (4 atoms, 567 k-points, bands at 8 k-points): 37 s on 16 vCPUs (AMD EPYC 9R45).", "HSE06 single point (4 atoms, 567 k-points): 9 s on 16 vCPUs (AMD EPYC).", "r²SCAN+SOC single point with band energies (4 atoms, 640 k-points, with a search for the band edges over many further k-points): 13 s on 4 vCPUs (AMD EPYC).", "HSE06+SOC single point with band energies (4 atoms, 567 k-points, bands at 2 k-points): 1.9 min on 16 vCPUs (AMD EPYC).", "Together these used 43 vCPU-minutes."]}}